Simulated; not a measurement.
{"formula": "YTeCl", "space_group": "Pmmn", "property": "refractive index and optical absorption", "method": {"name": "r²SCAN+rVV10 by independent particles, moved to HSE06's gap, without excitons, local fields, phonons or spin–orbit coupling", "program": "dft", "known_error": "In our tests on 54 crystals with direct gaps over 1.2 eV, it missed the refractive index measured below the gap by 3% on average, while Abbe numbers were about a quarter too high, and absorption near the edge was often only half the measured."}, "notes": ["Local fields would lower the index and the absorption most for light polarised perpendicular to its layers. In our tests on four layered semiconductors, that index less the one within the layers was 0.2 to 0.6 too high, so a large birefringence may be half the real one, and a small one many times too small or of the wrong sign. If p, d or f levels of Te form a band edge, spin–orbit coupling mixes them, which can brighten a weak or forbidden transition, though not one that parity forbids, and can shrink the spread between polarisations.", "The onsets share the error of HSE06's gap. In our tests on 150 semiconductors to which it gave 1 to 4 eV, HSE06 missed the measured gap by 0.3 eV on average, and was up to about 1 eV too narrow in ionic ones.", "The remaining notes are on the crystal's structure and ground state.", "The gap in r²SCAN+rVV10 is typically 20 to 30% too narrow, by our tests."], "caution": "Some of these results are doubtful; see the notes after them.", "values": {"refractive_index_at_long_wavelengths": 2.35, "electronic_permittivity": 5.54, "refractive_index_at_589_nm": 2.58, "refractive_index_at_589_nm_by_polarisation": {"along a": 2.53, "along b": 2.89, "along c": 2.3}, "birefringence_at_long_wavelengths": 0.384, "birefringence_at_589_nm": 0.593, "abbe_number": null, "onset_of_direct_absorption_at_1_per_μm_eV": 2.73, "onset_above_band_gap_eV": 0.85, "onset_of_direct_absorption_at_10_per_μm_eV": 3.08, "direct_absorption_at_589_nm_per_μm": 0, "efficiency_of_an_ideal_solar_cell_0.5_μm_thick_by_direct_absorption_percent": 5.6}, "structure": {"origin_choice": 2, "cell": {"a": 4.15, "b": 6.07, "c": 7.839}, "sites": [["Y", "2a", 0.25, 0.25, 0.1563], ["Te", "2b", 0.25, 0.75, 0.135], ["Cl", "2b", 0.25, 0.75, 0.631]], "relaxed_in": "r²SCAN+rVV10", "starting_structure": "a calculated one, made by putting other elements into a structure from the Materials Project or the Crystallography Open Database and relaxing it with the learned potential PET-OMat"}, "ground_state": {"method": "r²SCAN+rVV10", "program": "dft", "energy_above_hull_meV_per_atom": 44, "magnetic_order": "none"}, "notes_on_the_results": {"notes": ["Every transition is moved up by 0.41 eV, which makes the least direct gap 2.21 eV, as in HSE06. The band gap in HSE06 is 1.88 eV, and without phonons nothing is absorbed between the two.", "The transition across r²SCAN+rVV10's least direct gap, at Γ, is forbidden or nearly so: its Kane energy 2|p|²/m is under 0.01 eV. The first transition at that point whose mean Kane energy is 1 eV or more lies 0.56 eV higher.", "Direct absorption that is under 1 per μm, but can still matter in a thick piece, begins at the least direct gap of 2.21 eV.", "Some polarisation reaches 1 per μm at 2.72 eV, and at 3.20 eV all of them do, a spread of 0.48 eV. By axis, it is first reached at 2.88 eV along a, 2.72 eV along b and 3.20 eV along c.", "Up to 9 eV, the mean ε₂, smoothed by 0.1 eV, has peaks of 9.1 at 3.5 eV and 6.1 at 7.4 eV.", "The mean index rises by 0.2636 from 656 to 486 nm, for an Abbe number of 6.0, which doesn't count, since the crystal absorbs at or near those wavelengths.", "Sunlight (AM1.5G) offers 17.4 mA/cm² above the band gap of 1.88 eV, of which a film 500 nm thick on a mirror, with no reflection at its front, absorbs 3.9 by direct transitions. With only the radiative loss of a perfect absorber with that gap, a film's efficiency would be 5.6%. With so indirect a gap a real film also absorbs with a phonon's help, as silicon does, and could be far more efficient.", "Spin–orbit coupling, which is left out, narrows the least direct gap by 0.11 eV, and may move the onsets by as much. The absorption at 589 nm could then be much stronger.", "The remaining notes are on the crystal's structure and ground state.", "Another structure of this formula, one built by analogy with a form of NdTeCl, in space group P4/nmm, lies 14 meV per atom below the crystal."]}, "run_times": {"this_property": ["HSE06 single point with band energies (6 atoms, 108 k-points, bands at 2 k-points): 19 s on 16 vCPUs (AMD EPYC).", "r²SCAN+rVV10 single point with independent-particle optics (6 atoms, 90 k-points, 45-point k-mesh for the optics, 79 bands, k·p interpolation between the k-points): 31 s on 4 vCPUs (AMD EPYC).", "r²SCAN+rVV10 single point with independent-particle optics (6 atoms, 90 k-points, 1 k-point for the optics, 23 empty bands): 26 s on 4 vCPUs (Intel Xeon).", "Together these used 8.9 vCPU-minutes."]}}